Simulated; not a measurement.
{"material": "amorphous SiO₂/largely crystalline HfO₂ with an oxide layer of 75% Gd and 25% Dy", "family": "dipole layers between amorphous silica and largely crystalline hafnia", "design": {"dopant": "Dy", "codopant": "Gd", "share": 75}, "added_cations_1e14_per_cm2": {"Dy": 1.81, "Gd": 5.44}, "method": "Learned potentials made this structure. NEP89 quenched the two films, and PET-MAD relaxed them, and then, with every mass set to 25 u, melted the middle of the stack at 5000 K, held it at 3200 K for 4.5 ps, cooled it to 1400 K in 9 ps and then to 100 K, and relaxed it. r²SCAN in VASP at 420 eV (PAW, Γ point, dipole correction) then relaxed it for up to 12 steps, towards 0.12 eV/Å. Atoms tagged 0 stayed where the potentials put them, and those tagged 2 moved as one body. A threshold shift is the vacuum step of a blank, which is the same stack with a layer of HfO₂, less this stack's. The learned potential is poor for open 4f shells, so it melted Y in place of Dy, and only the DFT relaxation tells the two apart. There Dy is trivalent, with its 4f electrons held in the core, so their levels are left out of the gap. The learned potential is poor for open 4f shells, so it melted Y in place of Gd, and only the DFT relaxation tells the two apart. There Gd is trivalent, with its 4f electrons held in the core, so their levels are left out of the gap. Our DFT code has no PAW file of Eu, Gd or Yb with 4f in the core, so VASP calculated these cells. The undoped ones are our DFT code's.", "check_against_measurements": "This method missed its check: for six elements, differences between mean shifts were 0.32 V off, where 0.25 was allowed and predicting no change gives 0.44. That supports a large change's direction, and not its size. The other quantities are unchecked. Measured with Dy alone, in other stacks: about −0.25 V from a 1 nm cap, of which an unknown share reached the interface (Van Elshocht et al., Journal of Vacuum Science and Technology B 27, 209, 2009). Measured with Gd alone, in other stacks: about −0.35 V from a cap of unknown dose, though +0.11 V without the gate's silicon overlayer (Caraveo-Frescas et al., Applied Physics Letters, 2012).", "limits": "There is no silicon channel, gate metal or fixed charge, and the layer was put at the interface by hand. The potentials have no explicit long-range electrostatics. PET-MAD's energies favour large dipoles more than r²SCAN's do, so it probably exaggerates differences between layers. The slab's free faces can set its gap. The melt's height is fixed by an assumed volume for each oxide, which the added thickness mostly repeats.", "note": "This is one small glass. Its step scatters from glass to glass by 0.6 to 1.2 V, depending on the layer, so only the mean of many is a prediction. A state's shares are of its weight inside VASP's PAW spheres, and another division would give other shares.", "caution": "Some of these results are doubtful; see the notes after them.", "zero_of_the_shifts": "The blank only adds HfO₂ to HfO₂, which should shift nothing, yet its vacuum step lies 0.26 ± 0.05 V from that of the stack with no layer, for an unknown cause. So the zero of these shifts is unsure by about that much, and those from the blank were mostly more negative than the measured ones.", "threshold_shift_of_all_cells_V": {"mean": -0.475, "standard_error": 0.069, "cells": 128, "mean_from_the_stack_with_no_layer": -0.21}, "r2SCAN": {"vacuum_step_hafnia_less_silica_eV": 0.376, "slab_gap_eV": 2.853, "highest_filled_state_shares": {"O": 0.94, "Si": 0.0, "Hf": 0.06, "Dy": 0.0, "Gd": 0.0}, "lowest_empty_state_shares": {"O": 0.52, "Si": 0.47, "Hf": 0.0, "Dy": 0.0, "Gd": 0.01}, "threshold_shift_V": -1.326, "largest_force_left_eV_per_angstrom": 0.997, "dopants": {"Dy": {"effective_coordination_number": 4.68, "oxygen_bond_angstrom": 2.251, "share_of_its_oxygens_on_Si": 0.33, "share_of_its_oxygens_on_Hf": 0.67}, "Gd": {"effective_coordination_number": 5.29, "oxygen_bond_angstrom": 2.285, "share_of_its_oxygens_on_Si": 0.31, "share_of_its_oxygens_on_Hf": 0.76}}, "Si_O_Si_bridges": 41, "oxygens_on_one_Si": 13, "O_O_bonds": 0}, "structure_from_the_learned_potentials": {"cell_angstrom": [10.5, 10.5, 29.0], "elements": "O O O O Si O O Si O O O Si O O Si O O Si O O O O O O O O O O Si O Si O Si O O Si O Si O O O O Si O Si O O Si O O Si Si Si O O Si O O O O O Si Si O Si Si O Si Si Si O O O O O O O O O O Hf Hf Hf Hf Hf O Hf O O Hf Hf O O O O O O O O Hf O O O Hf Hf O Hf O O Hf Hf O Hf O O Hf O O O O O O Hf O O Hf Hf Hf O O Hf Hf Hf O Hf O O O O O O O O O O O Dy O O Dy O O O O Gd Gd O O Gd Gd Gd O O Gd", "tags": "01000010101100001000110010110110011101110110101010101000111111100011011021212121222121112212122222112212122111122221211112211211211122221111122111111111111111111111", "positions_angstrom": [[1.927, 1.31, 7.518], [9.029, 7.472, 10.027], [3.949, 4.829, 5.746], [0.362, 1.265, 5.397], [1.901, 1.433, 5.885], [4.692, 8.739, 5.262], [4.728, 7.688, 11.89], [2.369, 4.428, 5.876], [0.742, 8.868, 11.736], [0.579, 6.617, 7.32], [10.164, 10.364, 15.721], [4.149, 4.512, 11.192], [9.398, 4.539, 7.097], [5.057, 4.369, 7.947], [8.849, 8.543, 5.942], [2.846, 0.21, 5.37], [2.805, 6.964, 13.882], [0.757, 1.27, 8.634], [10.086, 7.746, 5.221], [2.122, 8.178, 5.741], [0.796, 4.916, 13.454], [8.729, 5.413, 11.652], [7.41, 8.107, 5.309], [7.438, 3.297, 8.323], [5.531, 3.996, 10.419], [5.612, 6.641, 6.556], [4.91, 7.777, 9.207], [2.784, 8.584, 10.275], [5.364, 5.053, 6.516], [3.081, 3.274, 11.137], [6.439, 1.244, 12.959], [6.166, 9.104, 7.38], [8.04, 3.655, 6.846], [5.125, 0.366, 13.273], [10.195, 5.23, 9.378], [8.799, 8.644, 9.018], [9.86, 1.13, 7.829], [9.829, 8.915, 15.096], [6.828, 1.181, 11.327], [0.965, 2.372, 9.782], [2.357, 2.89, 5.323], [8.084, 9.98, 9.436], [8.811, 5.796, 10.112], [6.804, 4.389, 6.035], [1.853, 2.198, 11.184], [1.598, 4.3, 7.332], [0.973, 0.194, 18.158], [5.981, 8.136, 6.073], [7.196, 9.129, 11.636], [1.528, 5.65, 5.122], [6.84, 10.284, 10.536], [9.491, 1.085, 6.242], [6.325, 4.287, 9.044], [8.904, 10.156, 5.791], [3.611, 9.394, 7.568], [0.962, 7.053, 5.803], [9.442, 3.235, 14.201], [0.762, 10.235, 9.38], [7.374, 5.55, 9.341], [2.321, 0.624, 11.198], [4.61, 4.956, 12.668], [7.544, 9.232, 13.23], [3.962, 7.469, 10.497], [8.875, 8.168, 7.516], [4.966, 9.235, 8.459], [0.256, 5.11, 7.835], [3.5, 5.872, 10.462], [0.54, 3.364, 13.775], [3.306, 9.262, 5.969], [1.636, 9.688, 10.713], [5.495, 10.26, 9.609], [8.444, 2.309, 6.022], [2.513, 6.601, 23.816], [8.955, 8.268, 16.327], [2.509, 1.351, 23.819], [4.033, 0.143, 18.239], [6.011, 9.041, 23.875], [2.365, 7.858, 20.053], [4.258, 1.391, 21.865], [8.985, 8.612, 13.691], [9.512, 5.23, 22.345], [4.262, 2.644, 23.449], [0.762, 7.893, 23.447], [7.941, 7.421, 19.831], [7.76, 7.894, 23.446], [1.431, 8.304, 17.373], [9.692, 9.601, 17.857], [4.156, 8.099, 18.246], [7.76, 1.394, 21.864], [0.762, 2.643, 23.447], [0.66, 1.656, 19.671], [2.512, 9.041, 23.878], [8.703, 0.879, 17.72], [0.763, 4.115, 22.059], [0.757, 1.392, 21.863], [2.512, 3.792, 23.876], [9.51, 6.598, 23.817], [7.759, 6.643, 21.862], [4.566, 7.605, 15.533], [4.84, 6.734, 13.626], [6.01, 6.6, 23.817], [9.512, 3.789, 23.87], [0.898, 2.7, 17.762], [2.514, 10.48, 22.35], [2.541, 7.941, 15.748], [6.011, 1.351, 23.819], [6.011, 5.23, 22.346], [9.655, 0.169, 20.194], [7.789, 9.342, 18.869], [5.682, 9.42, 18.618], [5.019, 9.99, 15.112], [7.761, 9.366, 22.059], [6.011, 10.48, 22.349], [9.512, 9.038, 23.87], [6.012, 3.792, 23.874], [7.914, 1.103, 19.621], [4.259, 6.641, 21.86], [6.546, 5.814, 14.552], [0.948, 5.534, 18.097], [2.56, 5.389, 20.212], [3.67, 2.808, 17.604], [4.261, 4.114, 22.059], [4.261, 7.892, 23.447], [9.246, 2.684, 19.686], [9.359, 5.686, 20.197], [7.762, 2.644, 23.447], [4.364, 6.524, 19.671], [2.389, 4.222, 18.463], [4.261, 9.364, 22.06], [4.868, 1.326, 15.809], [0.746, 6.638, 19.697], [2.504, 9.336, 18.798], [9.513, 10.479, 22.347], [0.765, 9.366, 22.06], [2.512, 5.229, 22.346], [7.761, 4.116, 22.058], [6.007, 0.276, 20.178], [6.218, 9.402, 16.66], [5.952, 7.943, 19.994], [3.017, 9.828, 15.462], [6.029, 5.31, 20.224], [9.512, 1.347, 23.819], [0.76, 6.64, 21.862], [4.11, 5.307, 18.093], [7.885, 3.636, 16.849], [0.884, 2.481, 12.427], [5.737, 3.018, 16.788], [2.392, 0.252, 20.274], [7.506, 6.462, 18.156], [9.646, 2.357, 16.347], [2.292, 2.84, 19.95], [7.621, 0.301, 13.672], [0.655, 8.02, 14.784], [6.396, 2.511, 18.867], [2.487, 1.416, 16.442], [7.849, 4.34, 19.058], [1.26, 2.629, 15.054], [9.889, 8.082, 19.275], [6.891, 7.296, 16.199], [7.768, 4.407, 13.395], [4.251, 1.79, 19.709], [6.516, 2.731, 13.496], [6.372, 8.479, 14.062], [0.876, 6.979, 12.881]]}, "structure_after_r2SCAN": {"cell_angstrom": [10.5, 10.5, 29.0], "elements": "O O O O Si O O Si O O O Si O O Si O O Si O O O O O O O O O O Si O Si O Si O O Si O Si O O O O Si O Si O O Si O O Si Si Si O O Si O O O O O Si Si O Si Si O Si Si Si O O O O O O O O O O Hf Hf Hf Hf Hf O Hf O O Hf Hf O O O O O O O O Hf O O O Hf Hf O Hf O O Hf Hf O Hf O O Hf O O O O O O Hf O O Hf Hf Hf O O Hf Hf Hf O Hf O O O O O O O O O O O Dy O O Dy O O O O Gd Gd O O Gd Gd Gd O O Gd", "tags": "01000010101100001000110010110110011101110110101010101000111111100011011021212121222121112212122222112212122111122221211112211211211122221111122111111111111111111111", "positions_angstrom": [[1.927, 1.31, 7.518], [8.946, 7.515, 10.019], [3.949, 4.829, 5.746], [0.362, 1.265, 5.397], [1.901, 1.433, 5.885], [4.692, 8.739, 5.262], [4.406, 7.8, 11.979], [2.369, 4.428, 5.876], [0.871, 9.015, 11.78], [0.579, 6.617, 7.32], [10.104, 10.714, 15.464], [4.134, 4.597, 11.104], [9.398, 4.539, 7.097], [5.057, 4.369, 7.947], [8.849, 8.543, 5.942], [2.846, 0.21, 5.37], [2.666, 6.768, 14.253], [0.757, 1.27, 8.634], [10.086, 7.746, 5.221], [2.122, 8.178, 5.741], [0.396, 5.096, 13.197], [8.508, 5.414, 11.577], [7.41, 8.107, 5.309], [7.438, 3.297, 8.323], [5.57, 4.133, 10.418], [5.612, 6.641, 6.556], [4.986, 7.841, 9.297], [2.772, 8.668, 10.118], [5.364, 5.053, 6.516], [3.135, 3.34, 10.922], [6.374, 1.477, 12.781], [6.166, 9.104, 7.38], [8.04, 3.655, 6.846], [5.048, 0.587, 12.976], [10.162, 5.276, 9.365], [8.713, 8.677, 9.001], [9.86, 1.13, 7.829], [9.82, 9.217, 14.959], [6.817, 1.412, 11.146], [0.969, 2.446, 9.685], [2.357, 2.89, 5.323], [8.044, 10.061, 9.317], [8.756, 5.829, 10.081], [6.804, 4.389, 6.035], [1.906, 2.296, 11.041], [1.598, 4.3, 7.332], [0.656, 0.631, 17.856], [5.981, 8.136, 6.073], [7.178, 9.34, 11.513], [1.528, 5.65, 5.122], [6.814, 10.475, 10.41], [9.491, 1.085, 6.242], [6.346, 4.333, 9.025], [8.904, 10.156, 5.791], [3.611, 9.394, 7.568], [0.962, 7.053, 5.803], [9.348, 3.128, 13.85], [0.764, 10.283, 9.385], [7.382, 5.613, 9.182], [2.384, 0.728, 11.092], [4.393, 5.027, 12.616], [7.533, 9.489, 13.104], [3.898, 7.544, 10.476], [8.875, 8.168, 7.516], [4.966, 9.235, 8.459], [0.256, 5.11, 7.835], [3.507, 5.945, 10.338], [0.406, 3.519, 13.504], [3.306, 9.262, 5.969], [1.69, 9.786, 10.674], [5.462, 10.38, 9.505], [8.444, 2.309, 6.022], [2.114, 7.065, 23.412], [8.817, 8.672, 16.146], [2.11, 1.816, 23.415], [3.687, 0.707, 18.004], [5.611, 9.505, 23.471], [2.131, 8.327, 19.794], [3.859, 1.855, 21.461], [8.991, 8.886, 13.538], [9.112, 5.694, 21.941], [3.862, 3.108, 23.045], [0.363, 8.357, 23.042], [7.565, 7.89, 19.533], [7.36, 8.358, 23.042], [1.012, 8.57, 17.445], [9.423, 9.998, 17.678], [3.738, 8.688, 17.817], [7.361, 1.858, 21.46], [0.362, 3.107, 23.043], [0.376, 2.126, 19.33], [2.112, 9.505, 23.474], [8.375, 1.209, 17.336], [0.363, 4.579, 21.654], [0.358, 1.856, 21.459], [2.112, 4.256, 23.472], [9.11, 7.062, 23.413], [7.359, 7.107, 21.458], [4.49, 8.009, 15.308], [4.597, 6.777, 13.666], [5.61, 7.064, 23.412], [9.112, 4.253, 23.466], [0.644, 3.101, 17.396], [2.114, 10.944, 21.946], [2.483, 8.001, 16.002], [5.611, 1.815, 23.415], [5.612, 5.694, 21.942], [9.317, 0.62, 19.792], [7.416, 9.773, 18.568], [5.329, 9.935, 18.285], [4.726, 10.158, 14.811], [7.361, 9.83, 21.655], [5.612, 10.944, 21.945], [9.112, 9.502, 23.466], [5.612, 4.256, 23.469], [7.598, 1.555, 19.201], [3.86, 7.105, 21.456], [6.271, 6.011, 14.536], [0.384, 5.857, 17.777], [2.171, 5.838, 19.77], [3.547, 3.447, 17.145], [3.861, 4.578, 21.655], [3.861, 8.356, 23.043], [8.96, 3.108, 19.242], [9.008, 6.148, 19.844], [7.362, 3.108, 23.043], [3.893, 7.033, 19.293], [1.942, 4.666, 17.983], [3.862, 9.828, 21.656], [4.537, 1.57, 15.415], [0.416, 7.14, 19.264], [2.165, 9.852, 18.573], [9.113, 10.943, 21.943], [0.366, 9.83, 21.656], [2.112, 5.693, 21.942], [7.361, 4.58, 21.654], [5.683, 0.796, 19.799], [5.935, 9.877, 16.375], [5.523, 8.373, 19.556], [2.809, 9.928, 15.42], [5.471, 5.687, 19.75], [9.112, 1.811, 23.415], [0.361, 7.104, 21.458], [3.206, 6.241, 17.456], [7.749, 3.972, 16.15], [0.941, 2.644, 12.245], [5.579, 3.266, 16.147], [1.989, 0.771, 19.946], [7.235, 6.866, 17.885], [9.499, 2.528, 16.015], [1.993, 3.331, 19.506], [7.568, 0.568, 13.498], [0.602, 8.228, 14.829], [6.199, 2.931, 18.3], [2.365, 1.705, 16.16], [7.607, 4.774, 18.575], [1.196, 2.999, 14.813], [9.476, 8.559, 19.143], [6.759, 7.747, 15.96], [7.761, 4.605, 13.537], [4.081, 2.497, 19.337], [6.391, 2.94, 13.42], [6.339, 8.765, 13.9], [0.926, 7.158, 12.98]]}, "notes_on_the_results": {"known_limit": "Where our DFT code holds a lanthanide's 4f shell in the core, it uses pslibrary's PAW files with an added f projector. That projector was set by agreement with VASP, so a repeat in VASP isn't wholly independent. "}, "run_times": ["melt and quench of 2 cells with the learned potential PET-MAD, 64 runs (164 atoms): 1,963 to 4,196 s each on 4 vCPUs (AMD EPYC, Intel Xeon).", "r²SCAN relaxation in VASP, 128 runs (164 atoms): 984 to 3,728 s each on 16 vCPUs (AMD EPYC, Intel Xeon).", "HSE06 single point in VASP, 4 runs (164 atoms): 1,331 to 1,927 s each on 16 vCPUs (AMD EPYC, Intel Xeon)."]}